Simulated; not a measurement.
{"material": "Ag(111) on LaAlO₃(10−10) (rhombohedral perovskite structure)", "family": "metal films on oxides and halides", "design": {"metal": "Ag(111)", "substrate": "LaAlO3(10-10)"}, "interface": "Ag(111) on LaAlO₃(10−10) (rhombohedral perovskite structure)", "metal_structure": "fcc", "model": "A clean film on a clean face, at 0 K. It is strained to a common cell with at least six of its atoms to a layer, and never to a smaller one or a multiple of that, even where the two lattices match, so it usually meets the face at many different sites. The work of adhesion is the work to part them, or twice the metal's surface energy if that is less. The contact angle follows from it by the Young–Dupré equation.", "method": "r²SCAN+rVV10 with PAW at 450 eV, in the DFT code. The learned potential PET-MAD searched for the face's reconstruction and the film's placing, and DFT relaxed the lowest that it found, with the ceramic's lower half held and the film's outer layers rigid. There is no dipole correction. Each material's crystal and surface energy, and an insulator's band edges, were calculated once beforehand, and aren't among this design's timed runs.", "check_against_measurements": {"summary": "The work of adhesion was compared with published wetting, mostly read at second hand (Harding 1970, Ogino 1973, Li 1992, Gladkikh 2015, and others). Nearly all is of liquid drops, whose works were divided by 0.78, the median ratio of the liquids' measured tensions to the calculated surface energies. On 46 pairs, changes were 0.73 J/m² off, against 0.84 for predicting none, but changes of substrate alone were no better than predicting none, and Fe, Co and Ni on silica came out about 1 J/m² too low. So the least change is supported only for a change of metal. A single contact angle, fitted to all pairs, does better, at 0.60. Pairs that reacted in the laboratory were left out, though some are allowed here, such as Ti on MgO. The angle was not scored, and the height and the barrier are unchecked. Three pairs that were found later, on Y₂O₃ and BaTiO₃, were missed by 0.4 to 0.6 J/m², and leave those figures nearly as they are. Only 16 of the listed crystals were compared, so the rest are unchecked, as are films of Sb, Bi and compounds.", "properties": {"work of adhesion": {"bar": "missed, with an error in a change of 0.73 J/m² where at most 0.45 was allowed, and 73% of signs right where 80% were needed", "least_change_taken_as_resolved": "0.8 J/m²"}}, "failed": {"a work of adhesion's change between two substrates": "an error in a change of 0.68 J/m², against a bar of 0.45 and 0.60 for predicting no change"}}, "work_of_adhesion_J_per_m2": 0.72, "work_to_part_J_per_m2": 0.72, "work_to_part_before_sides_relax_J_per_m2": 0.77, "work_to_part_by_PET_MAD_J_per_m2": 0.46, "given_back_as_sides_relax_J_per_m2": {"film": 0.01, "ceramic": 0.04}, "contact_angle_degrees": 115, "metal_surface_energy_J_per_m2": 1.24, "ceramic_surface_energy_mean_of_both_faces_J_per_m2": 1.86, "first_layer_above_highest_ceramic_atom_angstrom": 2.09, "first_layer_to_nearest_ceramic_atom": {"Ag–O": {"least_angstrom": 2.25, "mean_angstrom": 3.15, "film_atoms": 19, "film_atoms_near_the_least": 5, "near_means_within_angstrom": 0.35}, "Ag–La": {"least_angstrom": 3.22, "mean_angstrom": 3.88, "film_atoms": 19, "film_atoms_near_the_least": 5, "near_means_within_angstrom": 0.35}, "Ag–Al": {"least_angstrom": 3.32, "mean_angstrom": 4.06, "film_atoms": 19, "film_atoms_near_the_least": 4, "near_means_within_angstrom": 0.35}}, "in_the_top_angstrom_of_a_cell_of_the_bare_face": "2 O and 2 La", "area_angstrom2": 140.0, "film_principal_strains": [0.0638, -0.0368], "angle_as_laid_between_film_shortest_in_plane_bond_and_face_shortest_repeat_degrees": 13.7, "k_mesh": [3, 2, 1], "electron_barrier_with_HSE06_edges_eV": 1.84, "ceramic_HSE06_gap_on_its_mesh_eV": 5.29, "barrier_range_over_the_middle_atoms_eV": 0.27, "barrier_definition": "The bulk's HSE06 conduction edge, lined up on the electrostatic potential at the slab's middle atoms, less the slab's r²SCAN+rVV10 Fermi level. The range is the span of those atoms' line-ups. That span is between single sites of a thin, relaxed slab, and isn't the mean's error. In 173 test designs the innermost atoms alone moved the mean by at most about 0.25 eV.", "bulk_HSE06_and_r2SCAN_edges_seconds_on_16_CPUs": 36, "crystals": ["LaAlO₃ is indexed in R-3c, with a = 5.353 Å, c = 13.077 Å, as DFT relaxed it. It started from the Crystallography Open Database's entry 1521190, which PET-MAD relaxed first."], "structure_relaxed_by_PET_MAD": {"cell_angstrom": [[-4.056, 9.908, 0.0], [-12.102, -4.954, 0.0], [0.0, 0.0, 29.881]], "elements": ["O", "O", "O", "O", "O", "O", "La", "La", "La", "La", "Al", "Al", "Al", "Al", "O", "O", "O", "O", "O", "O", "O", "O", "O", "O", "O", "O", "La", "La", "La", "La", "Al", "Al", "Al", "Al", "O", "O", "O", "O", "O", "O", "O", "O", "O", "O", "O", "O", "La", "La", "La", "La", "Al", "Al", "Al", "Al", "O", "O", "O", "O", "O", "O", "O", "O", "O", "O", "O", "O", "La", "La", "La", "La", "Al", "Al", "Al", "Al", "O", "O", "O", "O", "O", "O", "O", "O", "O", "O", "O", "O", "La", "La", "La", "La", "Al", "Al", "Al", "Al", "O", "O", "O", "O", "O", "O", "O", "O", "O", "O", "O", "O", "La", "La", "La", "La", "Al", "Al", "Al", "Al", "O", "O", "O", "O", "O", "O", "Ag", "Ag", "Ag", "Ag", "Ag", "Ag", "Ag", "Ag", "Ag", "Ag", "Ag", "Ag", "Ag", "Ag", "Ag", "Ag", "Ag", "Ag", "Ag", "Ag", "Ag", "Ag", "Ag", "Ag", "Ag", "Ag", "Ag", "Ag", "Ag", "Ag", "Ag", "Ag", "Ag", "Ag", "Ag", "Ag", "Ag", "Ag", "Ag", "Ag", "Ag", "Ag", "Ag", "Ag", "Ag", "Ag", "Ag", "Ag", "Ag", "Ag", "Ag", "Ag", "Ag", "Ag", "Ag", "Ag", "Ag", "Ag", "Ag", "Ag", "Ag", "Ag", "Ag", "Ag", "Ag", "Ag", "Ag", "Ag", "Ag", "Ag", "Ag", "Ag", "Ag", "Ag", "Ag", "Ag"], "positions_angstrom": [[-9.143, -3.412, 5.501], [-11.171, 1.542, 5.501], [-4.887, 3.45, 5.5], [-6.915, 8.405, 5.5], [-2.165, 1.704, 6.619], [-4.193, 6.659, 6.619], [-11.232, 6.929, 6.414], [-9.204, 1.975, 6.414], [-1.154, -0.43, 6.414], [-3.182, 4.524, 6.414], [-4.099, -1.662, 6.667], [-6.127, 3.293, 6.667], [-14.195, 5.744, 6.666], [-12.167, 0.79, 6.666], [-8.427, -0.256, 6.62], [-10.455, 4.698, 6.62], [-12.676, -0.862, 6.94], [-14.704, 4.093, 6.94], [-5.618, -0.837, 6.94], [-7.646, 4.117, 6.94], [-6.52, 1.701, 7.312], [-8.548, 6.655, 7.312], [-11.534, -3.302, 7.31], [-13.562, 1.652, 7.31], [-11.018, 1.032, 8.05], [-13.046, 5.987, 8.05], [-4.028, 1.285, 8.011], [-6.056, 6.24, 8.011], [-10.05, -1.262, 8.011], [-12.078, 3.692, 8.011], [-1.026, 2.49, 7.869], [-3.054, 7.444, 7.869], [-7.066, -0.016, 7.87], [-9.094, 4.938, 7.87], [-3.108, -1.03, 8.05], [-5.136, 3.924, 8.05], [-7.554, -1.738, 8.636], [-9.582, 3.216, 8.636], [-2.582, 3.373, 8.636], [-4.61, 8.328, 8.636], [-1.46, 0.888, 8.992], [-3.488, 5.842, 8.992], [-8.498, 0.82, 8.993], [-10.526, 5.774, 8.993], [-5.961, 0.223, 9.473], [-7.989, 5.178, 9.473], [-11.146, -4.558, 9.594], [-13.174, 0.396, 9.594], [-9.148, 7.82, 9.595], [-7.12, 2.866, 9.595], [-12.11, 6.608, 9.596], [-10.082, 1.654, 9.596], [-2.006, -0.817, 9.596], [-4.034, 4.137, 9.596], [-12.173, -1.861, 9.473], [-14.201, 3.093, 9.473], [-4.518, 2.408, 10.194], [-6.546, 7.362, 10.194], [-9.612, -2.408, 10.194], [-11.64, 2.546, 10.194], [-10.582, 0.063, 10.485], [-12.61, 5.016, 10.484], [-3.48, -0.034, 10.487], [-5.508, 4.914, 10.486], [-2.967, 4.345, 11.17], [-4.999, 9.301, 11.176], [-8.004, -0.38, 11.027], [-10.034, 4.575, 11.027], [-1.95, 2.091, 11.031], [-3.977, 7.044, 11.021], [-5.056, 0.826, 11.066], [-7.08, 5.779, 11.066], [-11.104, -1.655, 11.064], [-13.132, 3.298, 11.063], [-7.148, -2.704, 11.174], [-9.174, 2.256, 11.173], [-11.647, -3.355, 11.668], [-13.667, 1.598, 11.665], [-6.629, 1.665, 11.673], [-8.66, 6.613, 11.673], [-5.552, -0.746, 12.002], [-7.573, 4.212, 12.015], [-12.555, -0.884, 12.005], [-14.588, 4.07, 11.999], [-10.018, -1.442, 12.646], [-12.056, 3.514, 12.654], [-3.065, -1.22, 12.608], [-5.094, 3.737, 12.626], [-13.147, 6.155, 12.611], [-11.117, 1.196, 12.618], [-16.139, 4.944, 12.776], [-14.105, -0.013, 12.772], [-6.043, -2.457, 12.779], [-8.071, 2.5, 12.778], [-4.14, 1.421, 12.666], [-6.149, 6.399, 12.628], [-8.586, 0.782, 13.347], [-10.626, 5.736, 13.36], [-1.564, 0.839, 13.364], [-3.573, 5.804, 13.338], [-2.452, 3.353, 13.696], [-4.471, 8.31, 13.711], [-7.476, -1.637, 13.704], [-9.508, 3.313, 13.706], [-6.71, 2.747, 14.052], [-8.733, 7.713, 14.042], [-11.996, -2.086, 14.25], [-14.028, 2.869, 14.237], [-5.997, 0.501, 14.244], [-8.023, 5.455, 14.252], [-8.983, -0.804, 13.99], [-11.015, 4.143, 13.999], [-2.954, 1.71, 14.006], [-4.967, 6.66, 13.975], [-10.925, -4.186, 14.03], [-12.955, 0.77, 14.03], [-3.916, 1.02, 15.266], [-5.93, 5.862, 15.149], [-10.197, -0.943, 15.201], [-12.205, 3.973, 15.238], [-14.785, 9.568, 17.327], [-13.14, 7.18, 17.324], [-15.491, 14.757, 17.263], [-13.745, 12.422, 17.331], [-17.569, 8.99, 17.315], [-15.912, 6.618, 17.408], [-14.212, 4.318, 17.395], [-16.517, 11.832, 17.357], [-20.316, 8.479, 17.353], [-18.606, 6.117, 17.228], [-16.93, 3.764, 17.305], [-19.263, 11.364, 17.326], [-23.101, 7.933, 17.24], [-21.376, 5.596, 17.413], [-19.708, 3.216, 17.342], [-22.039, 10.786, 17.363], [-12.006, 10.079, 17.301], [-22.468, 2.766, 17.23], [-24.866, 10.285, 17.423], [-14.915, 11.159, 19.66], [-13.199, 8.831, 19.675], [-11.504, 6.464, 19.614], [-13.892, 14.03, 19.709], [-17.69, 10.646, 19.691], [-15.962, 8.335, 19.681], [-14.269, 5.977, 19.702], [-16.628, 13.523, 19.678], [-20.445, 10.119, 19.68], [-18.727, 7.75, 19.659], [-17.05, 5.412, 19.69], [-19.398, 12.989, 19.702], [-23.206, 9.595, 19.671], [-21.502, 7.27, 19.682], [-19.776, 4.912, 19.677], [-18.094, 2.542, 19.663], [-24.26, 6.75, 19.674], [-22.552, 4.384, 19.68], [-20.863, 2.061, 19.699], [-15.027, 12.826, 22.028], [-13.323, 10.479, 22.028], [-11.618, 8.132, 22.028], [-9.914, 5.786, 22.028], [-17.788, 12.304, 22.028], [-16.084, 9.958, 22.028], [-14.38, 7.611, 22.028], [-12.675, 5.264, 22.028], [-20.55, 11.783, 22.028], [-18.845, 9.436, 22.028], [-17.141, 7.089, 22.028], [-15.437, 4.743, 22.028], [-23.311, 11.261, 22.028], [-21.607, 8.915, 22.028], [-19.902, 6.568, 22.028], [-18.198, 4.221, 22.028], [-24.368, 8.393, 22.028], [-22.664, 6.046, 22.028], [-20.959, 3.7, 22.028], [-14.595, 9.349, 24.38], [-12.891, 7.002, 24.38], [-15.243, 14.564, 24.38], [-13.538, 12.217, 24.38], [-17.357, 8.828, 24.38], [-15.652, 6.481, 24.38], [-13.948, 4.134, 24.38], [-16.3, 11.696, 24.38], [-20.118, 8.306, 24.38], [-18.414, 5.96, 24.38], [-16.709, 3.613, 24.38], [-19.061, 11.174, 24.38], [-22.879, 7.785, 24.38], [-21.175, 5.438, 24.38], [-19.471, 3.091, 24.38], [-21.822, 10.653, 24.38], [-11.834, 9.871, 24.38], [-22.232, 2.57, 24.38], [-24.584, 10.131, 24.38]]}, "structure_relaxed_by_DFT": {"cell_angstrom": [[-4.056, 9.908, 0.0], [-12.102, -4.954, 0.0], [0.0, 0.0, 29.881]], "elements": ["O", "O", "O", "O", "O", "O", "La", "La", "La", "La", "Al", "Al", "Al", "Al", "O", "O", "O", "O", "O", "O", "O", "O", "O", "O", "O", "O", "La", "La", "La", "La", "Al", "Al", "Al", "Al", "O", "O", "O", "O", "O", "O", "O", "O", "O", "O", "O", "O", "La", "La", "La", "La", "Al", "Al", "Al", "Al", "O", "O", "O", "O", "O", "O", "O", "O", "O", "O", "O", "O", "La", "La", "La", "La", "Al", "Al", "Al", "Al", "O", "O", "O", "O", "O", "O", "O", "O", "O", "O", "O", "O", "La", "La", "La", "La", "Al", "Al", "Al", "Al", "O", "O", "O", "O", "O", "O", "O", "O", "O", "O", "O", "O", "La", "La", "La", "La", "Al", "Al", "Al", "Al", "O", "O", "O", "O", "O", "O", "Ag", "Ag", "Ag", "Ag", "Ag", "Ag", "Ag", "Ag", "Ag", "Ag", "Ag", "Ag", "Ag", "Ag", "Ag", "Ag", "Ag", "Ag", "Ag", "Ag", "Ag", "Ag", "Ag", "Ag", "Ag", "Ag", "Ag", "Ag", "Ag", "Ag", "Ag", "Ag", "Ag", "Ag", "Ag", "Ag", "Ag", "Ag", "Ag", "Ag", "Ag", "Ag", "Ag", "Ag", "Ag", "Ag", "Ag", "Ag", "Ag", "Ag", "Ag", "Ag", "Ag", "Ag", "Ag", "Ag", "Ag", "Ag", "Ag", "Ag", "Ag", "Ag", "Ag", "Ag", "Ag", "Ag", "Ag", "Ag", "Ag", "Ag", "Ag", "Ag", "Ag", "Ag", "Ag", "Ag"], "positions_angstrom": [[-9.143, -3.412, 5.501], [-11.171, 1.542, 5.501], [-4.887, 3.45, 5.5], [-6.915, 8.405, 5.5], [-2.165, 1.704, 6.619], [-4.193, 6.659, 6.619], [-11.232, 6.929, 6.414], [-9.204, 1.975, 6.414], [-1.154, -0.43, 6.414], [-3.182, 4.524, 6.414], [-4.099, -1.662, 6.667], [-6.127, 3.293, 6.667], [-14.195, 5.744, 6.666], [-12.167, 0.79, 6.666], [-8.427, -0.256, 6.62], [-10.455, 4.698, 6.62], [-12.676, -0.862, 6.94], [-14.704, 4.093, 6.94], [-5.618, -0.837, 6.94], [-7.646, 4.117, 6.94], [-6.52, 1.701, 7.312], [-8.548, 6.655, 7.312], [-11.534, -3.302, 7.31], [-13.562, 1.652, 7.31], [-11.018, 1.032, 8.05], [-13.046, 5.987, 8.05], [-4.028, 1.285, 8.011], [-6.056, 6.24, 8.011], [-10.05, -1.262, 8.011], [-12.078, 3.692, 8.011], [-1.026, 2.49, 7.869], [-3.054, 7.444, 7.869], [-7.066, -0.016, 7.87], [-9.094, 4.938, 7.87], [-3.108, -1.03, 8.05], [-5.136, 3.924, 8.05], [-7.554, -1.738, 8.636], [-9.582, 3.216, 8.636], [-2.582, 3.373, 8.636], [-4.61, 8.328, 8.636], [-1.46, 0.888, 8.992], [-3.488, 5.842, 8.992], [-8.498, 0.82, 8.993], [-10.526, 5.774, 8.993], [-5.961, 0.223, 9.473], [-7.989, 5.178, 9.473], [-11.146, -4.558, 9.594], [-13.174, 0.396, 9.594], [-9.148, 7.82, 9.595], [-7.12, 2.866, 9.595], [-12.11, 6.608, 9.596], [-10.082, 1.654, 9.596], [-2.006, -0.817, 9.596], [-4.034, 4.137, 9.596], [-12.173, -1.861, 9.473], [-14.201, 3.093, 9.473], [-4.518, 2.408, 10.194], [-6.546, 7.362, 10.194], [-9.612, -2.408, 10.194], [-11.64, 2.546, 10.194], [-10.587, 0.068, 10.502], [-12.617, 5.02, 10.5], [-3.479, -0.038, 10.5], [-5.506, 4.91, 10.503], [-2.961, 4.34, 11.168], [-4.995, 9.295, 11.175], [-8.018, -0.391, 11.045], [-10.048, 4.564, 11.049], [-1.97, 2.088, 11.051], [-3.994, 7.042, 11.04], [-5.06, 0.832, 11.071], [-7.085, 5.784, 11.07], [-11.105, -1.661, 11.07], [-13.133, 3.291, 11.071], [-7.149, -2.697, 11.172], [-9.173, 2.263, 11.169], [-11.652, -3.368, 11.652], [-13.669, 1.584, 11.645], [-6.639, 1.67, 11.658], [-8.673, 6.618, 11.655], [-5.564, -0.739, 12.01], [-7.585, 4.221, 12.022], [-12.558, -0.897, 12.016], [-14.595, 4.052, 12.014], [-10.002, -1.458, 12.634], [-12.048, 3.501, 12.646], [-3.058, -1.209, 12.645], [-5.09, 3.76, 12.676], [-13.138, 6.149, 12.648], [-11.105, 1.187, 12.665], [-16.138, 4.948, 12.772], [-14.104, -0.004, 12.758], [-6.04, -2.456, 12.77], [-8.068, 2.5, 12.767], [-4.142, 1.441, 12.655], [-6.154, 6.424, 12.619], [-8.589, 0.777, 13.327], [-10.633, 5.73, 13.34], [-1.571, 0.849, 13.342], [-3.575, 5.82, 13.315], [-2.483, 3.357, 13.686], [-4.511, 8.311, 13.714], [-7.494, -1.648, 13.698], [-9.526, 3.302, 13.69], [-6.72, 2.733, 14.042], [-8.732, 7.697, 14.032], [-12.019, -2.083, 14.262], [-14.043, 2.865, 14.26], [-6.005, 0.497, 14.246], [-8.034, 5.439, 14.264], [-8.992, -0.801, 13.988], [-11.025, 4.142, 13.992], [-2.962, 1.707, 14.003], [-4.975, 6.65, 13.973], [-10.942, -4.174, 14.025], [-12.975, 0.781, 14.024], [-3.917, 0.959, 15.225], [-5.901, 5.722, 15.08], [-10.271, -0.851, 15.128], [-12.242, 4.013, 15.202], [-14.784, 9.555, 17.296], [-13.125, 7.167, 17.332], [-15.472, 14.752, 17.247], [-13.727, 12.404, 17.295], [-17.574, 8.991, 17.305], [-15.893, 6.624, 17.37], [-14.204, 4.312, 17.366], [-16.519, 11.836, 17.334], [-20.314, 8.482, 17.336], [-18.6, 6.12, 17.233], [-16.921, 3.766, 17.262], [-19.259, 11.37, 17.311], [-23.092, 7.917, 17.248], [-21.373, 5.583, 17.39], [-19.699, 3.207, 17.318], [-22.038, 10.784, 17.322], [-11.994, 10.052, 17.297], [-22.457, 2.736, 17.25], [-24.846, 10.274, 17.411], [-14.906, 11.166, 19.6], [-13.2, 8.835, 19.626], [-11.501, 6.457, 19.595], [-13.89, 14.014, 19.647], [-17.677, 10.642, 19.638], [-15.954, 8.331, 19.622], [-14.269, 5.97, 19.647], [-16.625, 13.524, 19.628], [-20.437, 10.126, 19.626], [-18.724, 7.754, 19.617], [-17.045, 5.404, 19.628], [-19.389, 12.99, 19.644], [-23.196, 9.589, 19.626], [-21.492, 7.272, 19.628], [-19.775, 4.91, 19.623], [-18.084, 2.548, 19.604], [-24.251, 6.738, 19.626], [-22.546, 4.37, 19.636], [-20.85, 2.057, 19.648], [-15.035, 12.822, 21.934], [-13.331, 10.476, 21.934], [-11.626, 8.129, 21.934], [-9.922, 5.782, 21.934], [-17.796, 12.301, 21.934], [-16.092, 9.954, 21.934], [-14.388, 7.607, 21.934], [-12.683, 5.261, 21.934], [-20.558, 11.779, 21.934], [-18.853, 9.433, 21.934], [-17.149, 7.086, 21.934], [-15.445, 4.739, 21.934], [-23.319, 11.258, 21.934], [-21.615, 8.911, 21.934], [-19.91, 6.564, 21.934], [-18.206, 4.218, 21.934], [-24.376, 8.39, 21.934], [-22.672, 6.043, 21.934], [-20.967, 3.696, 21.934], [-14.603, 9.346, 24.287], [-12.899, 6.999, 24.287], [-15.251, 14.561, 24.287], [-13.546, 12.214, 24.287], [-17.365, 8.824, 24.287], [-15.66, 6.478, 24.287], [-13.956, 4.131, 24.287], [-16.308, 11.692, 24.287], [-20.126, 8.303, 24.287], [-18.422, 5.956, 24.287], [-16.717, 3.609, 24.287], [-19.069, 11.171, 24.287], [-22.887, 7.781, 24.287], [-21.183, 5.435, 24.287], [-19.479, 3.088, 24.287], [-21.83, 10.65, 24.287], [-11.842, 9.867, 24.287], [-22.24, 2.566, 24.287], [-24.592, 10.128, 24.287]]}, "run_times": ["search of a film's placings with PET-MAD (196 atoms): 92 s on 16 vCPUs (Intel Xeon).", "r²SCAN+rVV10 relaxation of a slab, 5 runs (76 to 196 atoms): 126 to 1,194 s each on 16 vCPUs (AMD EPYC).", "r²SCAN+rVV10 levels of a slab (196 atoms): 263 s on 16 vCPUs (AMD EPYC)."]}